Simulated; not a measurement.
{"material": "amorphous Ge₃₈Se₅₇S₅", "family": "selector and phase-change alloys", "design": {"base": "Se", "second": "Ge", "second_percent": 38, "third": "S", "third_percent": 5, "fourth": null, "fourth_percent": 0}, "nominal_atomic_percent": {"Ge": 38.0, "S": 5.0, "Se": 57.0}, "method": "One cell of this glass, which learned potentials quenched from the melt and DFT then relaxed. One cell's values scatter about the glass's. The melts were cooled under a load, which was chosen to bring six trial glasses near their measured densities. So fast a quench leaves more disorder than a real glass has, and the composition may really crystallise or unmix. VASP then calculated the cells in r²SCAN+rVV10 at one k-point, without spin. A cell counts as relaxed if no force is over 0.15 eV/Å. A learned potential proposes how the ions follow a strain or a field, and directions in which it slides are pinned. That can leave one cell's modulus a fifth too high. The moduli are Voigt's averages, an upper bound. Neighbours are counted within 0.4 Å of the sum of their covalent radii but not across four-membered rings, and their means are over the atoms. The mean bond length averages each kind of bond's median. The formation energy is from the elements' crystals and molecules, whose runs had their own cutoff and k-meshes, with no correction. The electrons' responses are plain r²SCAN's. The spectrum is of independent electrons on a finer mesh, with the empty bands raised by HSE06's shift. Tauc's line is fitted where α is 100,000 to 400,000 per cm. The index is at 1550 nm, from that spectrum alone. The index leaves out the defects' absorption, below the Tauc gap or under 0.25 eV in r²SCAN. A nearly gapless cell's index can be a fifth from the others'.", "check_against_measurements": {"summary": "Against measurements on chalcogenide films and glasses, this method's mean error, and its root-mean-square error in a change, were: density 3% low and 4% (32 cases, and 1 with no value); Young's modulus 14% low and 20% (32 cases); index 7% high and 11% (18 cases); dielectric constant κ 4% high and 24% (8 cases, and 2 with no value); Tauc gap 22% low and 29% (27 cases). Over amorphous materials of all sorts, they were 1% high and 2% for 50 bond lengths, and 1% high and 13% for 53 coordination numbers. Between like materials the Tauc gap did no better than predicting no change. There were too few cases to judge dielectric constant κ. No formation energy or thermal conductivity was compared.", "properties": {"density": {"bar": "met", "least_change_taken_as_resolved": "10%"}, "Young's modulus": {"bar": "missed, with an error in a change of 20%, against a bar of 13% and 44% for predicting no change", "least_change_taken_as_resolved": "22%"}, "refractive index": {"bar": "missed, with an error in a change of 11%, against a bar of 3.5% and 22% for predicting no change", "least_change_taken_as_resolved": "13%"}, "mean bond length": {"bar": "missed, with an error in a change of 2.7% among films, against a bar of 2% and 22% for predicting no change", "least_change_taken_as_resolved": "4%"}, "mean coordination number": {"bar": "missed, with an error in a change of 13% (15% among films), against a bar of 10% and 69% for predicting no change", "least_change_taken_as_resolved": "17%"}}, "failed": {"Tauc gap, between like materials": "an error in a change of 29%, against a bar of 9% and 24% for predicting no change"}}, "atoms_in_the_cell": {"Ge": 38, "S": 5, "Se": 57}, "density_g_per_cm3": 4.265, "youngs_modulus_gpa": 20.029, "mean_coordination": 2.72, "mean_bond_length_angstrom": 2.382, "formation_energy_ev_per_atom": -0.194, "static_dielectric_constant": 11.191, "refractive_index": 2.661, "tauc_gap_ev": 1.377, "bulk_modulus_gpa": 15.063, "shear_modulus_gpa": 7.834, "electronic_dielectric_constant": 6.782, "hse06_gap_between_levels_at_gamma_ev": 1.497, "failures": [], "structure_from_the_learned_potential": {"cubic_cell_side_angstrom": 14.18, "positions_angstrom": {"Ge": [[10.212, 12.925, 3.517], [7.562, 0.908, 12.754], [1.012, 4.234, 6.31], [9.652, 9.651, 12.608], [8.577, 4.033, 7.353], [7.528, 7.176, 6.926], [8.3, 9.678, 4.242], [3.003, 1.946, 3.358], [6.11, 11.934, 6.933], [3.423, 14.061, 6.36], [5.342, 3.681, 11.236], [9.715, 1.435, 9.667], [3.218, 5.157, 1.053], [9.906, 11.687, 9.834], [10.945, 4.881, 10.355], [8.148, 8.058, 1.142], [1.709, 11.545, 12.854], [1.704, 10.381, 2.181], [14.104, 7.687, 14.164], [1.054, 13.948, 1.093], [3.276, 12.144, 9.167], [11.968, 0.633, 2.092], [5.014, 5.612, 8.102], [9.533, 2.27, 4.154], [12.297, 3.132, 7.324], [2.724, 6.42, 8.547], [5.3, 9.878, 2.254], [12.036, 10.521, 7.991], [5.617, 3.002, 1.116], [6.728, 11.713, 11.57], [14.114, 8.378, 7.81], [0.558, 7.609, 11.079], [1.352, 0.585, 11.814], [10.775, 6.273, 13.608], [6.626, 3.423, 5.744], [2.717, 3.189, 10.637], [0.27, 0.352, 8.556], [3.492, 10.569, 5.239]], "S": [[9.552, 9.727, 0.654], [7.567, 9.347, 6.342], [13.351, 7.036, 9.42], [8.38, 7.672, 3.341], [2.439, 0.934, 9.825]], "Se": [[12.197, 7.049, 1.21], [10.748, 7.718, 11.743], [10.412, 10.731, 4.392], [8.634, 3.756, 9.798], [7.776, 12.729, 9.636], [2.774, 8.012, 10.305], [10.729, 11.694, 12.064], [12.373, 13.69, 4.152], [10.374, 13.317, 1.179], [8.577, 5.946, 0.26], [9.643, 6.176, 6.867], [10.183, 9.486, 9.028], [0.089, 11.697, 0.938], [7.535, 9.469, 11.584], [2.81, 13.971, 13.619], [4.199, 10.249, 7.516], [5.9, 8.502, 0.485], [12.849, 5.206, 6.464], [3.708, 11.397, 1.396], [5.782, 1.247, 11.241], [5.16, 3.371, 8.606], [4.436, 11.266, 11.215], [7.061, 11.281, 3.019], [1.875, 3.886, 2.823], [14.115, 1.882, 6.491], [4.642, 12.674, 4.778], [8.122, 4.062, 3.858], [6.536, 7.145, 9.091], [0.613, 5.925, 12.73], [1.662, 8.073, 1.581], [4.414, 8.694, 4.093], [11.199, 4.151, 12.715], [5.487, 5.084, 2.14], [1.232, 10.709, 4.506], [1.401, 13.012, 6.905], [5.765, 5.85, 5.776], [0.018, 12.884, 11.5], [3.846, 3.178, 13.779], [13.557, 1.275, 0.462], [11.222, 2.804, 2.626], [12.491, 9.002, 6.198], [7.798, 2.495, 0.318], [0.055, 10.457, 8.965], [5.091, 1.186, 2.551], [13.915, 9.393, 12.451], [11.267, 12.782, 8.165], [12.15, 2.644, 9.658], [3.383, 2.146, 5.737], [0.726, 2.802, 12.142], [1.603, 14.176, 3.348], [4.965, 13.855, 8.177], [8.429, 0.149, 4.283], [1.763, 7.444, 6.617], [10.172, 2.237, 6.582], [9.846, 0.979, 12.064], [1.356, 4.508, 9.013], [7.145, 12.863, 13.604]]}}, "structure_relaxed_by_dft": {"cubic_cell_side_angstrom": 14.243, "positions_angstrom": {"Ge": [[10.277, 12.974, 3.564], [7.606, 1.086, 12.891], [1.098, 4.261, 6.348], [9.603, 9.828, 12.613], [8.628, 3.989, 7.336], [7.642, 7.141, 6.85], [8.301, 9.688, 4.194], [2.961, 1.767, 3.429], [6.206, 11.899, 6.902], [3.38, 13.862, 6.439], [5.211, 3.773, 11.316], [9.956, 1.448, 9.812], [3.129, 5.128, 1.246], [9.943, 11.909, 9.883], [10.921, 5.021, 10.206], [8.159, 8.128, 1.08], [1.563, 11.568, 12.763], [1.62, 10.433, 2.108], [0.005, 7.707, 14.203], [1.043, 13.973, 1.047], [3.548, 11.737, 9.241], [12.042, 0.635, 2.129], [5.128, 5.618, 8.133], [9.555, 2.235, 4.154], [12.411, 3.2, 7.265], [2.846, 6.518, 8.583], [5.165, 9.819, 2.355], [12.074, 10.583, 8.086], [5.569, 3.01, 1.225], [6.822, 12.032, 11.677], [14.144, 8.387, 7.878], [0.623, 7.637, 11.1], [1.377, 0.562, 11.819], [10.828, 6.47, 13.524], [6.623, 3.39, 5.786], [2.711, 3.174, 10.676], [0.315, 0.378, 8.629], [3.041, 10.311, 5.633]], "S": [[9.56, 9.823, 0.6], [7.625, 9.314, 6.311], [13.414, 7.015, 9.499], [8.5, 7.696, 3.26], [2.532, 0.957, 9.868]], "Se": [[12.267, 7.113, 1.096], [10.679, 7.93, 11.678], [10.426, 10.764, 4.365], [8.663, 3.644, 9.748], [7.895, 13.093, 9.756], [2.791, 8.204, 10.272], [10.811, 11.814, 12.101], [12.45, 13.735, 4.182], [10.414, 13.41, 1.224], [8.65, 6.037, 0.136], [9.741, 6.091, 6.745], [10.06, 9.718, 8.994], [0.063, 11.732, 0.699], [7.503, 9.752, 11.548], [2.798, 14.0, 13.633], [5.076, 10.135, 8.177], [5.9, 8.523, 0.516], [13.005, 5.252, 6.352], [3.679, 11.348, 1.308], [5.793, 1.36, 11.397], [5.14, 3.369, 8.634], [4.498, 11.94, 11.511], [6.958, 11.253, 3.067], [1.811, 3.723, 2.941], [0.021, 1.933, 6.516], [4.452, 12.405, 4.911], [8.089, 3.981, 3.838], [6.843, 6.956, 9.095], [0.841, 5.991, 12.77], [1.678, 8.08, 1.585], [4.201, 8.624, 4.092], [11.478, 4.448, 12.554], [5.394, 5.07, 2.321], [0.926, 10.766, 4.261], [1.277, 12.985, 7.037], [5.811, 5.821, 5.785], [14.161, 13.034, 11.441], [3.832, 3.277, 13.905], [13.626, 1.31, 0.511], [11.271, 2.81, 2.677], [12.489, 9.017, 6.312], [7.785, 2.579, 0.474], [0.037, 10.459, 9.051], [5.029, 1.083, 2.506], [13.939, 9.383, 12.466], [11.428, 12.902, 8.252], [12.317, 2.913, 9.629], [3.39, 1.897, 5.795], [0.72, 2.772, 12.145], [1.579, 14.045, 3.323], [4.928, 13.733, 8.244], [8.47, 0.114, 4.333], [1.731, 7.451, 6.66], [10.275, 2.211, 6.582], [9.898, 1.269, 12.251], [1.445, 4.617, 9.134], [7.322, 13.089, 13.738]]}}, "run_times": ["melt and quench on a learned NEP in LAMMPS, and an anneal on PET-MAD-S 1.6, 6 runs (100 atoms): 1,084 to 1,241 s each on 4 vCPUs (AMD EPYC).", "r²SCAN+rVV10 relaxation in VASP, 6 runs (100 atoms): 695 to 1,880 s each on 16 vCPUs (AMD EPYC, Intel Xeon).", "r²SCAN response to a field in VASP, 4 runs (100 atoms): 1,166 to 2,635 s each on 16 vCPUs (AMD EPYC, Intel Xeon).", "r²SCAN+rVV10 force constants in VASP, 4 runs (100 atoms): 455 to 734 s each on 16 vCPUs (AMD EPYC, Intel Xeon).", "r²SCAN+rVV10 elastic constants in VASP, 6 runs (100 atoms): 869 to 1,603 s each on 16 vCPUs (AMD EPYC, Intel Xeon).", "HSE06 levels in VASP, 4 runs (100 atoms): 156 to 237 s each on 16 vCPUs (AMD EPYC, Intel Xeon).", "r²SCAN optical spectrum in VASP, 4 runs (100 atoms): 372 to 556 s each on 16 vCPUs (AMD EPYC, Intel Xeon)."]}